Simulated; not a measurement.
{"formula": "TiNb2O7", "space_group": "Cm", "property": "vacancy", "of": {"defect": "O vacancy", "site": ["O", "2a", 0.4991, 0, -0.0004], "charge": 0}, "method": {"name": "r²SCAN supercell, relaxed in a fixed cell", "program": "dft", "known_error": "In 25 pure metals the vacancy's energy was 0.3 eV from the measured one on average and up to 1.1 eV off, and O's in twelve oxides 0.8 eV and up to 1.9; no alloy or metallic compound was checked, and of magnetic compounds only two oxides, whose O vacancies were 0.3 and 0.9 eV too high."}, "notes": ["It is in a supercell of 90 atoms that repeats every 11.3 Å.", "In the compound the chemical potential of O is at most its element's, and wherever it is lower, the vacancy costs less by as much.", "This functional tends to spread electrons that may really be localised, with a distortion and a deep level, and no starting structure was made to localise a single one.", "Only the neutral defect was calculated, though in a crystal with a gap a charged one may cost less.", "An element's sites are numbered in the order in which the structure lists them.", "The remaining notes are on the crystal's structure and ground state.", "The gap in r²SCAN is typically 20 to 30% too narrow, by our tests."], "caution": "Some of these results are doubtful; see the notes after them.", "structure": {"cell": {"a": 20.539, "b": 3.77, "c": 12.015, "beta": 120.13}, "sites": [["Ti", "2a", 0, 0, 0], ["Ti", "2a", 0.0789, 0, 0.6451], ["Ti", "2a", 0.2908, 0, 0.3643], ["Nb", "2a", 0.11, 0, 0.3649], ["Nb", "2a", 0.1818, 0, 0.0055], ["Nb", "2a", 0.7069, 0, 0.6413], ["Nb", "2a", 0.8213, 0, 0.0083], ["Nb", "2a", 0.892, 0, 0.6343], ["Nb", "2a", 0.9248, 0, 0.3746], ["O", "2a", 0.0259, 0, 0.4222], ["O", "2a", 0.048, 0, 0.1972], ["O", "2a", 0.0995, 0, 0.0188], ["O", "2a", 0.1261, 0, 0.815], ["O", "2a", 0.1736, 0, 0.6023], ["O", "2a", 0.2067, 0, 0.3805], ["O", "2a", 0.2504, 0, 0.1974], ["O", "2a", 0.2936, 0, 1.003], ["O", "2a", 0.3708, 0, 0.5817], ["O", "2a", 0.4037, 0, 0.3845], ["O", "2a", 0.4991, 0, -0.0004], ["O", "2a", 0.598, 0, 0.6291], ["O", "2a", 0.6261, 0, 0.4234], ["O", "2a", 0.7103, 0, 0.0074], ["O", "2a", 0.7526, 0, 0.8136], ["O", "2a", 0.7898, 0, 0.6196], ["O", "2a", 0.8264, 0, 0.4044], ["O", "2a", 0.8776, 0, 0.1976], ["O", "2a", 0.9014, 0, 0.9899], ["O", "2a", 0.9494, 0, 0.8037], ["O", "2a", 0.9754, 0, 0.5872]], "relaxed_in": "r²SCAN", "starting_structure": "a calculated one from the Materials Project"}, "values": {"formation_energy_with_its_atom_put_in_its_element_eV": 1.94, "the_same_with_no_atom_moved_eV": 4.53, "element_as": "O₂ molecules", "change_of_net_moment_muB": null}, "ground_state": {"method": "r²SCAN", "program": "dft", "energy_above_hull_meV_per_atom": 24, "magnetic_order": "none"}, "notes_on_the_results": {"notes": ["Another defect let the crystal relax to a form that is 3 meV per atom lower, so the crystal is unstable at 0 K, and these numbers are for the undistorted form.", "Of the sites that DFT relaxed, the cheapest is O11.", "Relaxing moves the nearest atoms: 2 Ti by 0.20 Å outwards. The distances that shorten by 0.4 Å or more, to under 3.6 Å, are 2 O–O from 3.77 to 3.36 Å.", "It has a moment of 0.27 μB. This cell's electrons don't divide between the spins in whole numbers, as a lone defect's would, so its moment is unsure. The crystal's gap in r²SCAN is 1.90 eV, and the vacancy leaves 2.0 electrons in the conduction band or near it. Electrons or holes crowd the band of so small a cell, and an estimate of that, 0.53 eV, has been taken off the energy. Even so, the vacancy's energy can lie 0.5 eV from a lone one's.", "A learned potential (PET-OMat) gave DFT its first guess. It finds the crystal itself ready to distort, which may be its own error, so it didn't look for other minima, and one may be lower. Further sites were relaxed only with that potential, which puts O7, O4, O3 and 17 more higher, though it can misrank them.", "The remaining notes are on the crystal's structure and ground state.", "Another structure of this formula, one from the Materials Project in space group P1, lies 19 meV per atom below the crystal."]}, "run_times": {"this_property": ["The learned potential PET-OMat, relaxations of a supercell with a vacancy (89 atoms, 21 defect positions): 3.7 min on 16 vCPUs (AMD EPYC).", "r²SCAN relaxation in a fixed cell, 3 runs (6 k-points, 6 steps): from 33 s (90 atoms) to 97 s (89 atoms, spin-polarised) on 16 vCPUs (Intel Xeon), summing to 3.0 min.", "r²SCAN single point, 5 runs: from 17 s (30 atoms, 48 k-points) to 2.7 min (89 atoms, 6 k-points, spin-polarised) on 16 vCPUs (Intel Xeon), summing to 6.7 min.", "r²SCAN single point (30 atoms, 18 k-points): 27 s on 4 vCPUs (Intel Xeon).", "Together these used 3.6 vCPU-hours.", "Its runs, timed or not, include those on the perfect crystal, but not any shared ones behind its element's energy."]}}